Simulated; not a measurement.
{"formula": "Sr5Al", "space_group": "C2/m", "property": "relaxed structure and formation energy", "method": {"name": "r²SCAN", "program": "dft", "known_error": "On alloys and other crystals with few anions or none in our tests, it missed measured formation enthalpies by 0.05 eV per atom and volumes by 1.5% on average. Its competing phases and elements may have used any of our builds. Put on one zero, their energies agreed within 0.13 meV per atom in nine of ten, but about one magnetic run in fifty ended in another state."}, "notes": ["A learned potential took the relaxation's first steps, and DFT finished it. No distortion of lower symmetry was looked for, except any that an order of spins or orbitals brings, so the crystal may be unstable against one.", "The hull is built from a list of measured and predicted phases of these elements, in the same method. Most of those were relaxed by a learned potential and then loosely by DFT, which in a few left the potential's cell as it was.", "The states at the Fermi level are averaged over about 0.1 eV.", "A label such as Sr1 counts that element's sites, in the structure's order.", "The formation energy is relative to fcc Sr (ferromagnetic in r²SCAN, unlike the real metal; the moments lower that metal by about 8 meV per Sr atom) and fcc Al."], "caution": "Some of these results are doubtful; see the notes after them.", "values": {"formation_energy_eV_per_atom": -0.033, "energy_above_hull_meV_per_atom": 55, "cohesive_energy_eV_per_atom": 2.13, "band_gap_eV": 0.0, "states_at_fermi_level_per_eV_per_atom": 0.73, "unenhanced_sommerfeld_coefficient_mJ_per_K2_per_mol_of_atoms": 1.72, "density_g_per_cm3": 2.7, "volume_Å3_per_atom": 47.59, "magnetic_order": "antiferromagnetic", "kind_of_order_is_decided_in_this_method": true, "net_moment_μB_per_formula_unit": 0.0, "dimensions_of_bonding": 3, "is_polar": false, "nearest_neighbours_Å": {"Sr–Al": 3.39, "Sr–Sr": 3.9}, "neighbours": {"Sr1": "12 Sr at 4.11 to 4.47 Å [cuboctahedron]", "Sr2": "2 Al at 3.57 Å and 9 Sr at 3.90 to 4.47 Å", "Sr3": "2 Al at 3.39 Å (76° apart) and 10 Sr at 3.90 to 4.39 Å", "Al": "8 Sr (4 at 3.39 and 4 at 3.57 Å) [cube]"}, "lowest_mixture_of_other_formulas": [{"formula": "Sr", "share_of_atoms": 0.643}, {"formula": "Sr8Al7", "space_group": "P2_13", "share_of_atoms": 0.357, "formation_energy_eV_per_atom": -0.244, "structure_is_from": "the Materials Project"}], "energy_above_that_mixture_meV_per_atom": 55}, "structure": {"cell": {"a": 14.471, "b": 4.17, "c": 10.341, "beta": 113.78}, "sites": [["Sr", "2a", 0, 0, 0], ["Sr", "4i", 0.3343, 0, 0.2244], ["Sr", "4i", 0.3713, 0, 0.6267], ["Al", "2c", 0, 0, 0.5]], "relaxed_in": "r²SCAN", "before_relaxation": {"source": "a calculated one from the Alexandria database", "space_group": "C2/m", "cell": {"a": 14.356, "b": 4.153, "c": 10.089, "beta": 112.53}, "sites": [["Sr", "2a", 0, 0, 0], ["Sr", "4i", 0.3342, 0, 0.2196], ["Sr", "4i", 0.3694, 0, 0.6292], ["Al", "2c", 0, 0, 0.5]]}}, "notes_on_the_results": {"notes": ["Another structure of this formula, one from Alexandria in space group P4/mmm, lies 17 meV per atom below the crystal. That structure has a formation energy of −0.050 eV per atom and 47.4 Å³ per atom, and is listed with 6 atoms in its primitive cell. On its own mesh of k-points, that structure's gap is zero in r²SCAN.", "Only some starts reach its moments, and DFT often gives such a metal moments that the real one lacks, so this one's may not be real."]}, "run_times": {"relaxation_and_ground_state": ["The learned potential PET-MAD, first guess at the structure, which DFT may not use (6 atoms): 15 s on 4 vCPUs (AMD EPYC).", "r²SCAN single point, 8 runs (6 atoms): from 9 s (120 k-points, light settings) to 82 s (120 k-points, spin-polarised, light settings) on 4 vCPUs (Intel Xeon), summing to 4.7 min.", "r²SCAN single point, 3 runs (12 atoms, spin-polarised, light settings): from 12 s (60 k-points) to 32 s (72 k-points) on 16 vCPUs (Intel Xeon), summing to 57 s.", "r²SCAN relaxation, 7 runs: from 6 s (6 atoms, 144 k-points, 5 steps) to 87 s (6 atoms, 384 k-points, spin-polarised, 3 steps) on 16 vCPUs (Intel Xeon), summing to 5.9 min.", "r²SCAN single point with band energies (12 atoms, 192 k-points, bands at 131 k-points, spin-polarised): 57 s on 16 vCPUs (Intel Xeon).", "Together these used 2.4 vCPU-hours."]}}